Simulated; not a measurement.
{"formula": "AmHg2Cd", "space_group": "Fm-3m", "property": "Bader charges", "method": {"name": "r²SCAN, with Bader's analysis of the density", "program": "our DFT code", "known_error": "In our tests on over 100 crystals, our DFT code's and VASP's mean charges of an element differed by 0.01 e in the median, and by about 0.3 e at most, in perchlorates, where our DFT code's match a calculation with all the electrons."}, "notes": ["A Bader charge is not an oxidation state: in a salt it's usually smaller, and in an alloy it also counts how the atoms share the space.", "Our own script averages the atoms' charges, and gives any maximum of the density on a bond between two like atoms of a non-metal or metalloid to those atoms.", "Electrons between the atoms, as in an electride, count as an atom's unless the density has a maximum there.", "The values leave out spin–orbit coupling.", "The remaining notes are on the crystal's structure and ground state.", "Nearly all the compounds of Am from which the hull is built are copies of like elements' compounds, so a missing competing phase is likelier than usual.", "A partly filled 5f shell has several states in r²SCAN, and a calculation can end in one that is up to 0.1 eV per atom above the lowest, with another gap and another ranking of the magnetic orders. In our tests, r²SCAN's volumes for metals with moments on americium ran from 4 to 15% too large. In our tests against measurement, r²SCAN bound trivalent americium too weakly, by about 0.8 eV for each Am atom, and tetravalent by 0.4. So it can make americium divalent where it really isn't.", "The ground state's moments on americium are the spins alone, without the orbital moments that spin–orbit coupling brings. In trivalent americium, the usual kind, the orbital moment cancels the spin, so americium may really have no moment.", "DFT can miss strong correlation in the 5f bands of americium, so the real states at the Fermi level may be quite different.", "r²SCAN can give a metal moments that are too large, or that the real one lacks, and can choose the wrong order."], "caution": "The crystal's structure or ground state is in some doubt; see the notes after the results.", "values": {"mean_charges_e": {"Am": 1.23, "Hg": -0.66, "Cd": 0.09}, "mean_basin_volumes_Å3": {"Am": 22.0, "Hg": 26.7, "Cd": 22.0}}, "structure": {"cell": {"a": 7.304}, "sites": [["Am", "4a", 0, 0, 0], ["Hg", "8c", 0.25, 0.25, 0.25], ["Cd", "4b", 0.5, 0.5, 0.5]], "relaxed_in": "r²SCAN", "starting_structure": "a guess, made by putting other elements into another crystal's structure, with its cell estimated from like compounds, by learned potentials and a fit to DFT's volumes"}, "ground_state": {"method": "r²SCAN", "program": "our DFT code", "energy_above_hull_meV_per_atom": 0, "magnetic_order": "antiferromagnetic"}, "notes_on_the_results": {"notes": ["The remaining notes are on the crystal's structure and ground state.", "One compound that might be among its lowest competing phases, Am₁₃Cd₅₈ (structure by analogy, space group P6_3/mmc, with 142 atoms in its primitive cell), went uncalculated, so the energy above the hull may be too low.", "In its magnetic order, a distortion strains the crystal by up to 1.8%, which is averaged out in the structure that is given.", "Spin–orbit coupling takes the ground state's density of states at the Fermi level from 0.50 to 0.62 per eV per atom."]}, "run_times": {"this_property": ["Our DFT code, r²SCAN single point with Bader charges (16 atoms, 864 k-points, spin-polarised): 2.1 min on 16 vCPUs (Intel Xeon)."]}}